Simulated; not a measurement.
{"series": "dissociative adsorption, as the face changes (reaction: SiH₃CH₃(g) → SiH₃* + CH₃*; crystal: Si; cover of the other sites: H)", "what_changes": "the face", "about": "These values are gathered from the members' own records, and the series may have further members that aren't given here. A pair of members is compared in the methods that have both. The methods disagree on it if two put it in opposite orders, each by more than any stated margin, and it's otherwise too close to tell if one is within that margin. Signs are counted likewise. A percentage is null where the mean size is within the margin. Agreement between methods doesn't show that they're right.", "quantities": [{"quantity": "the barrier from the lowest earlier minimum on the surface to the saddle, in eV", "methods_and_checks": [{"for": ["(001)-2×1 with rebonded SB steps, at two neighbouring rebonded atoms at a step's foot (bare Si and bare Si)", "(001)-2×1 with unrebonded SB steps, at two neighbouring atoms of a step's edge (bare Si and bare Si)", "(111), at two neighbouring top atoms (bare Si and bare Si)"], "about": "Plane-wave PAW DFT on slabs in the DFT code, with no zero-point terms. A learned potential proposed the structures, r²SCAN+rVV10 converged them, and any other method is a single point on those. This sort of step missed our check against measurements. Against 3 measured activation energies of hydrides' and HCl's sticking on Si(001) and Ge(001), with zero-point terms added and the lowest of our mechanisms for each, r²SCAN+rVV10 was off by 0.33 eV on average (98% of their mean size), and too low in each. On the same structures the error was 0.26 eV (77%) in HSE06-D3(BJ), 0.21 eV (62%) in rev-vdW-DF2, 0.19 eV (57%) in RPBE. An apparent activation energy of sticking is only a rough measure of the saddle's energy from the gas. RPBE has no dispersion term, so can put a state that dispersion binds, as it does a large adsorbed molecule, far too high. The methods' agreement is therefore also counted without it."}, {"for": ["(001)-2×1, at the two atoms of one dimer (bare Si and bare Si)", "(110), at two bonded surface atoms (bare Si and bare Si)"], "about": "Plane-wave PAW DFT on slabs in the DFT code, with no zero-point terms. A learned potential proposed the structures, r²SCAN+rVV10 converged them, and any other method is a single point on those. This sort of step missed our check against measurements. Against 3 measured activation energies of hydrides' and HCl's sticking on Si(001) and Ge(001), with zero-point terms added and the lowest of our mechanisms for each, r²SCAN+rVV10 was off by 0.33 eV on average (98% of their mean size), and too low in each. On the same structures the error was 0.26 eV (77%) in HSE06-D3(BJ), 0.21 eV (62%) in rev-vdW-DF2, 0.19 eV (57%) in RPBE. An apparent activation energy of sticking is only a rough measure of the saddle's energy from the gas. RPBE has no dispersion term, so can put a state that dispersion binds, as it does a large adsorbed molecule, far too high. The methods' agreement is therefore also counted without it. A value “on a cluster” is a hybrid's on the slab, corrected to the named method on a cluster that is cut from it, and so isn't independent of that hybrid's."}], "members": [{"member": "(001)-2×1 with rebonded SB steps, at two neighbouring rebonded atoms at a step's foot (bare Si and bare Si)", "r²SCAN+rVV10": 1.01, "HSE06-D3(BJ)": 0.96, "rev-vdW-DF2": 0.88, "RPBE": 0.93}, {"member": "(001)-2×1 with unrebonded SB steps, at two neighbouring atoms of a step's edge (bare Si and bare Si)", "note": "Its own record lists a doubt. The program warned of one of its states in rev-vdW-DF2.", "r²SCAN+rVV10": 1.18, "HSE06-D3(BJ)": 1.04, "rev-vdW-DF2": 0.97, "RPBE": 1.5}, {"member": "(001)-2×1, at the two atoms of one dimer (bare Si and bare Si)", "r²SCAN+rVV10": 1.27, "CCSD(T) on a cluster": 1.47, "HSE06-D3(BJ)": 1.32, "rev-vdW-DF2": 1.28, "RPBE": 1.22, "ωB97M-V on a cluster": 1.41}, {"member": "(110), at two bonded surface atoms (bare Si and bare Si)", "r²SCAN+rVV10": 1.29, "CCSD(T) on a cluster": 1.42, "HSE06-D3(BJ)": 1.29, "rev-vdW-DF2": 1.32, "RPBE": 1.38, "ωB97M-V on a cluster": 1.4}, {"member": "(111), at two neighbouring top atoms (bare Si and bare Si)", "r²SCAN+rVV10": 0.95, "HSE06-D3(BJ)": 0.9, "rev-vdW-DF2": 1.01, "RPBE": 1.09}], "agreement": {"margin": 0.03, "all methods but RPBE and CCSD(T) on a cluster and ωB97M-V on a cluster": {"on_each_member's_sign": {"agree": 5, "disagree": 0}, "on_each_pair's_order": {"agree": 7, "disagree": 2, "too_close_to_tell": 1}}, "all methods": {"on_each_member's_sign": {"agree": 5, "disagree": 0}, "on_each_pair's_order": {"agree": 5, "disagree": 5}}, "HSE06-D3(BJ) against r²SCAN+rVV10": {"on_each_member's_sign": {"agree": 5, "disagree": 0}, "on_each_pair's_order": {"agree": 9, "disagree": 0, "too_close_to_tell": 1}, "mean_difference": -0.038, "mean_absolute_difference_as_percent_of_the_mean_size": 5.1, "mean_absolute_difference_in_changes_between_members_as_percent_of_their_mean_size": 45.7}, "rev-vdW-DF2 against r²SCAN+rVV10": {"on_each_member's_sign": {"agree": 5, "disagree": 0}, "on_each_pair's_order": {"agree": 7, "disagree": 2, "too_close_to_tell": 1}, "mean_difference": -0.048, "mean_absolute_difference_as_percent_of_the_mean_size": 7.7, "mean_absolute_difference_in_changes_between_members_as_percent_of_their_mean_size": 74.5}, "RPBE against r²SCAN+rVV10": {"on_each_member's_sign": {"agree": 5, "disagree": 0}, "on_each_pair's_order": {"agree": 6, "disagree": 3, "too_close_to_tell": 1}, "mean_difference": 0.084, "mean_absolute_difference_as_percent_of_the_mean_size": 11.9, "mean_absolute_difference_in_changes_between_members_as_percent_of_their_mean_size": 105.3}, "CCSD(T) on a cluster against r²SCAN+rVV10": {"on_each_member's_sign": {"agree": 2, "disagree": 0}, "on_each_pair's_order": {"agree": 0, "disagree": 0, "too_close_to_tell": 1}, "mean_difference": 0.165, "mean_absolute_difference_as_percent_of_the_mean_size": 12.9, "mean_absolute_difference_in_changes_between_members_as_percent_of_their_mean_size": null}, "ωB97M-V on a cluster against r²SCAN+rVV10": {"on_each_member's_sign": {"agree": 2, "disagree": 0}, "on_each_pair's_order": {"agree": 0, "disagree": 0, "too_close_to_tell": 1}, "mean_difference": 0.125, "mean_absolute_difference_as_percent_of_the_mean_size": 9.8, "mean_absolute_difference_in_changes_between_members_as_percent_of_their_mean_size": null}}}, {"quantity": "the largest rise on the whole way from the reactants to the products, any desorption included, in eV", "methods_and_checks": [{"for": ["(001)-2×1 with rebonded SB steps, at two neighbouring rebonded atoms at a step's foot (bare Si and bare Si)", "(001)-2×1 with unrebonded SB steps, at two neighbouring atoms of a step's edge (bare Si and bare Si)", "(111), at two neighbouring top atoms (bare Si and bare Si)"], "about": "Plane-wave PAW DFT on slabs in the DFT code, with no zero-point terms. A learned potential proposed the structures, r²SCAN+rVV10 converged them, and any other method is a single point on those. This sort of step missed our check against measurements. Against 3 measured activation energies of hydrides' and HCl's sticking on Si(001) and Ge(001), with zero-point terms added and the lowest of our mechanisms for each, r²SCAN+rVV10 was off by 0.33 eV on average (98% of their mean size), and too low in each. On the same structures the error was 0.26 eV (77%) in HSE06-D3(BJ), 0.21 eV (62%) in rev-vdW-DF2, 0.19 eV (57%) in RPBE. An apparent activation energy of sticking is only a rough measure of the saddle's energy from the gas. RPBE has no dispersion term, so can put a state that dispersion binds, as it does a large adsorbed molecule, far too high. The methods' agreement is therefore also counted without it."}, {"for": ["(001)-2×1, at the two atoms of one dimer (bare Si and bare Si)", "(110), at two bonded surface atoms (bare Si and bare Si)"], "about": "Plane-wave PAW DFT on slabs in the DFT code, with no zero-point terms. A learned potential proposed the structures, r²SCAN+rVV10 converged them, and any other method is a single point on those. This sort of step missed our check against measurements. Against 3 measured activation energies of hydrides' and HCl's sticking on Si(001) and Ge(001), with zero-point terms added and the lowest of our mechanisms for each, r²SCAN+rVV10 was off by 0.33 eV on average (98% of their mean size), and too low in each. On the same structures the error was 0.26 eV (77%) in HSE06-D3(BJ), 0.21 eV (62%) in rev-vdW-DF2, 0.19 eV (57%) in RPBE. An apparent activation energy of sticking is only a rough measure of the saddle's energy from the gas. RPBE has no dispersion term, so can put a state that dispersion binds, as it does a large adsorbed molecule, far too high. The methods' agreement is therefore also counted without it. A value “on a cluster” is a hybrid's on the slab, corrected to the named method on a cluster that is cut from it, and so isn't independent of that hybrid's."}], "members": [{"member": "(001)-2×1 with rebonded SB steps, at two neighbouring rebonded atoms at a step's foot (bare Si and bare Si)", "r²SCAN+rVV10": 1.01, "HSE06-D3(BJ)": 0.96, "rev-vdW-DF2": 0.88, "RPBE": 1.11}, {"member": "(001)-2×1 with unrebonded SB steps, at two neighbouring atoms of a step's edge (bare Si and bare Si)", "note": "Its own record lists a doubt. The program warned of one of its states in rev-vdW-DF2.", "r²SCAN+rVV10": 1.18, "HSE06-D3(BJ)": 1.04, "rev-vdW-DF2": 0.97, "RPBE": 1.73}, {"member": "(001)-2×1, at the two atoms of one dimer (bare Si and bare Si)", "r²SCAN+rVV10": 1.27, "CCSD(T) on a cluster": 1.47, "HSE06-D3(BJ)": 1.32, "rev-vdW-DF2": 1.28, "RPBE": 1.41, "ωB97M-V on a cluster": 1.41}, {"member": "(110), at two bonded surface atoms (bare Si and bare Si)", "r²SCAN+rVV10": 1.29, "CCSD(T) on a cluster": 1.42, "HSE06-D3(BJ)": 1.29, "rev-vdW-DF2": 1.32, "RPBE": 1.49, "ωB97M-V on a cluster": 1.4}, {"member": "(111), at two neighbouring top atoms (bare Si and bare Si)", "r²SCAN+rVV10": 0.95, "HSE06-D3(BJ)": 0.9, "rev-vdW-DF2": 1.01, "RPBE": 1.13}], "agreement": {"margin": 0.03, "all methods but RPBE and CCSD(T) on a cluster and ωB97M-V on a cluster": {"on_each_member's_sign": {"agree": 5, "disagree": 0}, "on_each_pair's_order": {"agree": 7, "disagree": 2, "too_close_to_tell": 1}}, "all methods": {"on_each_member's_sign": {"agree": 5, "disagree": 0}, "on_each_pair's_order": {"agree": 5, "disagree": 5}}, "HSE06-D3(BJ) against r²SCAN+rVV10": {"on_each_member's_sign": {"agree": 5, "disagree": 0}, "on_each_pair's_order": {"agree": 9, "disagree": 0, "too_close_to_tell": 1}, "mean_difference": -0.038, "mean_absolute_difference_as_percent_of_the_mean_size": 5.1, "mean_absolute_difference_in_changes_between_members_as_percent_of_their_mean_size": 45.7}, "rev-vdW-DF2 against r²SCAN+rVV10": {"on_each_member's_sign": {"agree": 5, "disagree": 0}, "on_each_pair's_order": {"agree": 7, "disagree": 2, "too_close_to_tell": 1}, "mean_difference": -0.048, "mean_absolute_difference_as_percent_of_the_mean_size": 7.7, "mean_absolute_difference_in_changes_between_members_as_percent_of_their_mean_size": 74.5}, "RPBE against r²SCAN+rVV10": {"on_each_member's_sign": {"agree": 5, "disagree": 0}, "on_each_pair's_order": {"agree": 6, "disagree": 2, "too_close_to_tell": 2}, "mean_difference": 0.234, "mean_absolute_difference_as_percent_of_the_mean_size": 20.5, "mean_absolute_difference_in_changes_between_members_as_percent_of_their_mean_size": 102.1}, "CCSD(T) on a cluster against r²SCAN+rVV10": {"on_each_member's_sign": {"agree": 2, "disagree": 0}, "on_each_pair's_order": {"agree": 0, "disagree": 0, "too_close_to_tell": 1}, "mean_difference": 0.165, "mean_absolute_difference_as_percent_of_the_mean_size": 12.9, "mean_absolute_difference_in_changes_between_members_as_percent_of_their_mean_size": null}, "ωB97M-V on a cluster against r²SCAN+rVV10": {"on_each_member's_sign": {"agree": 2, "disagree": 0}, "on_each_pair's_order": {"agree": 0, "disagree": 0, "too_close_to_tell": 1}, "mean_difference": 0.125, "mean_absolute_difference_as_percent_of_the_mean_size": 9.8, "mean_absolute_difference_in_changes_between_members_as_percent_of_their_mean_size": null}}}, {"quantity": "the saddle's energy from the gas, in eV", "methods_and_checks": [{"for": ["(001)-2×1 with rebonded SB steps, at two neighbouring rebonded atoms at a step's foot (bare Si and bare Si)", "(001)-2×1 with unrebonded SB steps, at two neighbouring atoms of a step's edge (bare Si and bare Si)", "(111), at two neighbouring top atoms (bare Si and bare Si)"], "about": "Plane-wave PAW DFT on slabs in the DFT code, with no zero-point terms. A learned potential proposed the structures, r²SCAN+rVV10 converged them, and any other method is a single point on those. This sort of step missed our check against measurements. Against 3 measured activation energies of hydrides' and HCl's sticking on Si(001) and Ge(001), with zero-point terms added and the lowest of our mechanisms for each, r²SCAN+rVV10 was off by 0.33 eV on average (98% of their mean size), and too low in each. On the same structures the error was 0.26 eV (77%) in HSE06-D3(BJ), 0.21 eV (62%) in rev-vdW-DF2, 0.19 eV (57%) in RPBE. An apparent activation energy of sticking is only a rough measure of the saddle's energy from the gas. RPBE has no dispersion term, so can put a state that dispersion binds, as it does a large adsorbed molecule, far too high. The methods' agreement is therefore also counted without it."}, {"for": ["(001)-2×1, at the two atoms of one dimer (bare Si and bare Si)", "(110), at two bonded surface atoms (bare Si and bare Si)"], "about": "Plane-wave PAW DFT on slabs in the DFT code, with no zero-point terms. A learned potential proposed the structures, r²SCAN+rVV10 converged them, and any other method is a single point on those. This sort of step missed our check against measurements. Against 3 measured activation energies of hydrides' and HCl's sticking on Si(001) and Ge(001), with zero-point terms added and the lowest of our mechanisms for each, r²SCAN+rVV10 was off by 0.33 eV on average (98% of their mean size), and too low in each. On the same structures the error was 0.26 eV (77%) in HSE06-D3(BJ), 0.21 eV (62%) in rev-vdW-DF2, 0.19 eV (57%) in RPBE. An apparent activation energy of sticking is only a rough measure of the saddle's energy from the gas. RPBE has no dispersion term, so can put a state that dispersion binds, as it does a large adsorbed molecule, far too high. The methods' agreement is therefore also counted without it. A value “on a cluster” is a hybrid's on the slab, corrected to the named method on a cluster that is cut from it, and so isn't independent of that hybrid's."}], "members": [{"member": "(001)-2×1 with rebonded SB steps, at two neighbouring rebonded atoms at a step's foot (bare Si and bare Si)", "r²SCAN+rVV10": 0.7, "HSE06-D3(BJ)": 0.52, "rev-vdW-DF2": 0.56, "RPBE": 1.11}, {"member": "(001)-2×1 with unrebonded SB steps, at two neighbouring atoms of a step's edge (bare Si and bare Si)", "note": "Its own record lists a doubt.", "r²SCAN+rVV10": 0.91, "HSE06-D3(BJ)": 0.63, "rev-vdW-DF2": 0.68, "RPBE": 1.73}, {"member": "(001)-2×1, at the two atoms of one dimer (bare Si and bare Si)", "r²SCAN+rVV10": 0.79, "CCSD(T) on a cluster": 1.02, "HSE06-D3(BJ)": 0.71, "rev-vdW-DF2": 0.82, "RPBE": 1.41, "ωB97M-V on a cluster": 0.85}, {"member": "(110), at two bonded surface atoms (bare Si and bare Si)", "r²SCAN+rVV10": 0.76, "CCSD(T) on a cluster": 0.94, "HSE06-D3(BJ)": 0.67, "rev-vdW-DF2": 0.84, "RPBE": 1.49, "ωB97M-V on a cluster": 0.83}, {"member": "(111), at two neighbouring top atoms (bare Si and bare Si)", "r²SCAN+rVV10": 0.66, "HSE06-D3(BJ)": 0.48, "rev-vdW-DF2": 0.48, "RPBE": 1.13}], "agreement": {"margin": 0.03, "all methods but RPBE and CCSD(T) on a cluster and ωB97M-V on a cluster": {"on_each_member's_sign": {"agree": 5, "disagree": 0}, "on_each_pair's_order": {"agree": 7, "disagree": 2, "too_close_to_tell": 1}}, "all methods": {"on_each_member's_sign": {"agree": 5, "disagree": 0}, "on_each_pair's_order": {"agree": 6, "disagree": 3, "too_close_to_tell": 1}}, "HSE06-D3(BJ) against r²SCAN+rVV10": {"on_each_member's_sign": {"agree": 5, "disagree": 0}, "on_each_pair's_order": {"agree": 7, "disagree": 2, "too_close_to_tell": 1}, "mean_difference": -0.162, "mean_absolute_difference_as_percent_of_the_mean_size": 21.2, "mean_absolute_difference_in_changes_between_members_as_percent_of_their_mean_size": 83.1}, "rev-vdW-DF2 against r²SCAN+rVV10": {"on_each_member's_sign": {"agree": 5, "disagree": 0}, "on_each_pair's_order": {"agree": 7, "disagree": 2, "too_close_to_tell": 1}, "mean_difference": -0.088, "mean_absolute_difference_as_percent_of_the_mean_size": 17.3, "mean_absolute_difference_in_changes_between_members_as_percent_of_their_mean_size": 140.7}, "RPBE against r²SCAN+rVV10": {"on_each_member's_sign": {"agree": 5, "disagree": 0}, "on_each_pair's_order": {"agree": 8, "disagree": 0, "too_close_to_tell": 2}, "mean_difference": 0.61, "mean_absolute_difference_as_percent_of_the_mean_size": 79.8, "mean_absolute_difference_in_changes_between_members_as_percent_of_their_mean_size": 183.1}, "CCSD(T) on a cluster against r²SCAN+rVV10": {"on_each_member's_sign": {"agree": 2, "disagree": 0}, "on_each_pair's_order": {"agree": 0, "disagree": 0, "too_close_to_tell": 1}, "mean_difference": 0.205, "mean_absolute_difference_as_percent_of_the_mean_size": 26.5, "mean_absolute_difference_in_changes_between_members_as_percent_of_their_mean_size": 166.7}, "ωB97M-V on a cluster against r²SCAN+rVV10": {"on_each_member's_sign": {"agree": 2, "disagree": 0}, "on_each_pair's_order": {"agree": 0, "disagree": 0, "too_close_to_tell": 1}, "mean_difference": 0.065, "mean_absolute_difference_as_percent_of_the_mean_size": 8.4, "mean_absolute_difference_in_changes_between_members_as_percent_of_their_mean_size": 33.3}}}, {"quantity": "the adsorption energy, in eV", "methods_and_checks": [{"for": ["(001)-2×1 with rebonded SB steps, at two neighbouring rebonded atoms at a step's foot (bare Si and bare Si)", "(001)-2×1 with unrebonded SB steps, at two neighbouring atoms of a step's edge (bare Si and bare Si)", "(111), at two neighbouring top atoms (bare Si and bare Si)"], "about": "Plane-wave PAW DFT on slabs in the DFT code, with no zero-point terms. A learned potential proposed the structures, r²SCAN+rVV10 converged them, and any other method is a single point on those. This sort of step missed our check against measurements. Against 3 measured activation energies of hydrides' and HCl's sticking on Si(001) and Ge(001), with zero-point terms added and the lowest of our mechanisms for each, r²SCAN+rVV10 was off by 0.33 eV on average (98% of their mean size), and too low in each. On the same structures the error was 0.26 eV (77%) in HSE06-D3(BJ), 0.21 eV (62%) in rev-vdW-DF2, 0.19 eV (57%) in RPBE. An apparent activation energy of sticking is only a rough measure of the saddle's energy from the gas. RPBE has no dispersion term, so can put a state that dispersion binds, as it does a large adsorbed molecule, far too high. The methods' agreement is therefore also counted without it."}, {"for": ["(001)-2×1, at the two atoms of one dimer (bare Si and bare Si)", "(110), at two bonded surface atoms (bare Si and bare Si)"], "about": "Plane-wave PAW DFT on slabs in the DFT code, with no zero-point terms. A learned potential proposed the structures, r²SCAN+rVV10 converged them, and any other method is a single point on those. This sort of step missed our check against measurements. Against 3 measured activation energies of hydrides' and HCl's sticking on Si(001) and Ge(001), with zero-point terms added and the lowest of our mechanisms for each, r²SCAN+rVV10 was off by 0.33 eV on average (98% of their mean size), and too low in each. On the same structures the error was 0.26 eV (77%) in HSE06-D3(BJ), 0.21 eV (62%) in rev-vdW-DF2, 0.19 eV (57%) in RPBE. An apparent activation energy of sticking is only a rough measure of the saddle's energy from the gas. RPBE has no dispersion term, so can put a state that dispersion binds, as it does a large adsorbed molecule, far too high. The methods' agreement is therefore also counted without it. A value “on a cluster” is a hybrid's on the slab, corrected to the named method on a cluster that is cut from it, and so isn't independent of that hybrid's."}], "members": [{"member": "(001)-2×1 with rebonded SB steps, at two neighbouring rebonded atoms at a step's foot (bare Si and bare Si)", "r²SCAN+rVV10": -0.3, "HSE06-D3(BJ)": -0.44, "rev-vdW-DF2": -0.33, "RPBE": 0.18}, {"member": "(001)-2×1 with unrebonded SB steps, at two neighbouring atoms of a step's edge (bare Si and bare Si)", "note": "Its own record lists a doubt. The program warned of one of its states in rev-vdW-DF2.", "r²SCAN+rVV10": -0.27, "HSE06-D3(BJ)": -0.41, "rev-vdW-DF2": -0.28, "RPBE": 0.22}, {"member": "(001)-2×1, at the two atoms of one dimer (bare Si and bare Si)", "r²SCAN+rVV10": -0.48, "CCSD(T) on a cluster": -0.44, "HSE06-D3(BJ)": -0.61, "rev-vdW-DF2": -0.46, "RPBE": 0.18, "ωB97M-V on a cluster": -0.55}, {"member": "(110), at two bonded surface atoms (bare Si and bare Si)", "r²SCAN+rVV10": -0.53, "CCSD(T) on a cluster": -0.48, "HSE06-D3(BJ)": -0.62, "rev-vdW-DF2": -0.48, "RPBE": 0.11, "ωB97M-V on a cluster": -0.57}, {"member": "(111), at two neighbouring top atoms (bare Si and bare Si)", "r²SCAN+rVV10": -0.29, "HSE06-D3(BJ)": -0.42, "rev-vdW-DF2": -0.52, "RPBE": 0.03}], "agreement": {"margin": 0.03, "all methods but RPBE and CCSD(T) on a cluster and ωB97M-V on a cluster": {"on_each_member's_sign": {"agree": 5, "disagree": 0}, "on_each_pair's_order": {"agree": 4, "disagree": 2, "too_close_to_tell": 4}}, "all methods": {"on_each_member's_sign": {"agree": 0, "disagree": 4, "too_close_to_tell": 1}, "on_each_pair's_order": {"agree": 3, "disagree": 2, "too_close_to_tell": 5}}, "HSE06-D3(BJ) against r²SCAN+rVV10": {"on_each_member's_sign": {"agree": 5, "disagree": 0}, "on_each_pair's_order": {"agree": 6, "disagree": 0, "too_close_to_tell": 4}, "mean_difference": -0.126, "mean_absolute_difference_as_percent_of_the_mean_size": 33.7, "mean_absolute_difference_in_changes_between_members_as_percent_of_their_mean_size": 15.5}, "rev-vdW-DF2 against r²SCAN+rVV10": {"on_each_member's_sign": {"agree": 5, "disagree": 0}, "on_each_pair's_order": {"agree": 4, "disagree": 2, "too_close_to_tell": 4}, "mean_difference": -0.04, "mean_absolute_difference_as_percent_of_the_mean_size": 18.2, "mean_absolute_difference_in_changes_between_members_as_percent_of_their_mean_size": 85.9}, "RPBE against r²SCAN+rVV10": {"on_each_member's_sign": {"agree": 0, "disagree": 4, "too_close_to_tell": 1}, "on_each_pair's_order": {"agree": 4, "disagree": 2, "too_close_to_tell": 4}, "mean_difference": 0.518, "mean_absolute_difference_as_percent_of_the_mean_size": 138.5, "mean_absolute_difference_in_changes_between_members_as_percent_of_their_mean_size": 118.3}, "CCSD(T) on a cluster against r²SCAN+rVV10": {"on_each_member's_sign": {"agree": 2, "disagree": 0}, "on_each_pair's_order": {"agree": 1, "disagree": 0}, "mean_difference": 0.045, "mean_absolute_difference_as_percent_of_the_mean_size": 8.9, "mean_absolute_difference_in_changes_between_members_as_percent_of_their_mean_size": 20.0}, "ωB97M-V on a cluster against r²SCAN+rVV10": {"on_each_member's_sign": {"agree": 2, "disagree": 0}, "on_each_pair's_order": {"agree": 0, "disagree": 0, "too_close_to_tell": 1}, "mean_difference": -0.055, "mean_absolute_difference_as_percent_of_the_mean_size": 10.9, "mean_absolute_difference_in_changes_between_members_as_percent_of_their_mean_size": 60.0}}}, {"quantity": "the reaction energy, in eV", "methods_and_checks": [{"for": ["(001)-2×1 with rebonded SB steps, at two neighbouring rebonded atoms at a step's foot (bare Si and bare Si)", "(001)-2×1 with unrebonded SB steps, at two neighbouring atoms of a step's edge (bare Si and bare Si)", "(111), at two neighbouring top atoms (bare Si and bare Si)"], "about": "Plane-wave PAW DFT on slabs in the DFT code, with no zero-point terms. A learned potential proposed the structures, r²SCAN+rVV10 converged them, and any other method is a single point on those. This sort of step missed our check against measurements. Against 3 measured activation energies of hydrides' and HCl's sticking on Si(001) and Ge(001), with zero-point terms added and the lowest of our mechanisms for each, r²SCAN+rVV10 was off by 0.33 eV on average (98% of their mean size), and too low in each. On the same structures the error was 0.26 eV (77%) in HSE06-D3(BJ), 0.21 eV (62%) in rev-vdW-DF2, 0.19 eV (57%) in RPBE. An apparent activation energy of sticking is only a rough measure of the saddle's energy from the gas. RPBE has no dispersion term, so can put a state that dispersion binds, as it does a large adsorbed molecule, far too high. The methods' agreement is therefore also counted without it."}, {"for": ["(001)-2×1, at the two atoms of one dimer (bare Si and bare Si)", "(110), at two bonded surface atoms (bare Si and bare Si)"], "about": "Plane-wave PAW DFT on slabs in the DFT code, with no zero-point terms. A learned potential proposed the structures, r²SCAN+rVV10 converged them, and any other method is a single point on those. This sort of step missed our check against measurements. Against 3 measured activation energies of hydrides' and HCl's sticking on Si(001) and Ge(001), with zero-point terms added and the lowest of our mechanisms for each, r²SCAN+rVV10 was off by 0.33 eV on average (98% of their mean size), and too low in each. On the same structures the error was 0.26 eV (77%) in HSE06-D3(BJ), 0.21 eV (62%) in rev-vdW-DF2, 0.19 eV (57%) in RPBE. An apparent activation energy of sticking is only a rough measure of the saddle's energy from the gas. RPBE has no dispersion term, so can put a state that dispersion binds, as it does a large adsorbed molecule, far too high. The methods' agreement is therefore also counted without it. A value “on a cluster” is a hybrid's on the slab, corrected to the named method on a cluster that is cut from it, and so isn't independent of that hybrid's."}], "members": [{"member": "(001)-2×1 with rebonded SB steps, at two neighbouring rebonded atoms at a step's foot (bare Si and bare Si)", "r²SCAN+rVV10": -2.5, "HSE06-D3(BJ)": -2.67, "rev-vdW-DF2": -2.51, "RPBE": -1.99}, {"member": "(001)-2×1 with unrebonded SB steps, at two neighbouring atoms of a step's edge (bare Si and bare Si)", "note": "Its own record lists a doubt.", "r²SCAN+rVV10": -2.23, "HSE06-D3(BJ)": -2.44, "rev-vdW-DF2": -2.25, "RPBE": -1.42}, {"member": "(001)-2×1, at the two atoms of one dimer (bare Si and bare Si)", "r²SCAN+rVV10": -2.43, "HSE06-D3(BJ)": -2.56, "rev-vdW-DF2": -2.25, "RPBE": -1.75}, {"member": "(110), at two bonded surface atoms (bare Si and bare Si)", "r²SCAN+rVV10": -2.33, "CCSD(T) on a cluster": -2.38, "HSE06-D3(BJ)": -2.46, "rev-vdW-DF2": -2.13, "RPBE": -1.43, "ωB97M-V on a cluster": -2.37}, {"member": "(111), at two neighbouring top atoms (bare Si and bare Si)", "r²SCAN+rVV10": -2.54, "HSE06-D3(BJ)": -2.71, "rev-vdW-DF2": -2.58, "RPBE": -1.93}], "agreement": {"margin": 0.03, "all methods but RPBE and CCSD(T) on a cluster and ωB97M-V on a cluster": {"on_each_member's_sign": {"agree": 5, "disagree": 0}, "on_each_pair's_order": {"agree": 8, "disagree": 1, "too_close_to_tell": 1}}, "all methods": {"on_each_member's_sign": {"agree": 5, "disagree": 0}, "on_each_pair's_order": {"agree": 7, "disagree": 2, "too_close_to_tell": 1}}, "HSE06-D3(BJ) against r²SCAN+rVV10": {"on_each_member's_sign": {"agree": 5, "disagree": 0}, "on_each_pair's_order": {"agree": 9, "disagree": 0, "too_close_to_tell": 1}, "mean_difference": -0.162, "mean_absolute_difference_as_percent_of_the_mean_size": 6.7, "mean_absolute_difference_in_changes_between_members_as_percent_of_their_mean_size": 25.3}, "rev-vdW-DF2 against r²SCAN+rVV10": {"on_each_member's_sign": {"agree": 5, "disagree": 0}, "on_each_pair's_order": {"agree": 8, "disagree": 1, "too_close_to_tell": 1}, "mean_difference": 0.062, "mean_absolute_difference_as_percent_of_the_mean_size": 3.7, "mean_absolute_difference_in_changes_between_members_as_percent_of_their_mean_size": 86.1}, "RPBE against r²SCAN+rVV10": {"on_each_member's_sign": {"agree": 5, "disagree": 0}, "on_each_pair's_order": {"agree": 8, "disagree": 1, "too_close_to_tell": 1}, "mean_difference": 0.702, "mean_absolute_difference_as_percent_of_the_mean_size": 29.2, "mean_absolute_difference_in_changes_between_members_as_percent_of_their_mean_size": 124.1}}}]}